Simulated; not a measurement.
{"formula": "SrFeF5", "space_group": "Immm", "property": "relaxed structure and formation energy", "method": {"name": "r²SCAN+U (U = 2.5 eV on Fe)", "program": "dft", "known_error": "On oxides and halides with a U in our tests, it missed measured formation enthalpies by 0.03 eV per atom and volumes by 1% on average. Its competing phases and elements may have used any of our builds. Put on one zero, their energies agreed within 0.13 meV per atom in nine of ten, but about one magnetic run in fifty ended in another state."}, "notes": ["The hull is built from a list of measured and predicted phases of these elements, in the same method. Most of those were relaxed by a learned potential and then loosely by DFT, which in a few left the potential's cell as it was.", "The energies of the metals with a U, and of O₂, F₂ and Cl₂, each have a shift that is fitted to measured formation enthalpies.", "In our tests on fluorides of Cr and Co, the method favoured the metal's higher valence by about 0.2 eV per metal atom, which bears on the energy above the hull.", "A label such as F1 counts that element's sites, in the structure's order.", "The formation energy is relative to fcc Sr (ferromagnetic in r²SCAN, unlike the real metal; the moments lower that metal by about 8 meV per Sr atom), Fe's fitted energy and F₂'s fitted energy.", "Its gap is called direct or indirect in the zone of the magnetic cell, which is twice as large as the crystal's primitive cell and folds its bands.", "In our tests on five chlorides and bromides, the gap in r²SCAN with a U was up to 1.5 eV too narrow. We have tested no fluoride, whose gap may be several eV too narrow.", "r²SCAN+U can choose the wrong magnetic order, or give one to a crystal that really has none."], "values": {"formation_energy_eV_per_atom": -3.304, "energy_above_hull_meV_per_atom": 45, "band_gap_eV": 3.68, "gap_is_direct": true, "least_direct_gap_eV": 3.68, "density_g_per_cm3": 3.45, "volume_Å3_per_atom": 16.37, "magnetic_order": "antiferromagnetic", "kind_of_order_is_decided_in_this_method": true, "net_moment_μB_per_formula_unit": 0.0, "dimensions_of_bonding": 3, "is_polar": false, "nearest_neighbours_Å": {"Fe–F": 1.89, "Sr–F": 2.37}, "neighbours": {"Sr": "6 F (2 at 2.37 and 4 at 2.45 Å) [SrF₆ octahedron, angles 72 to 108°]", "Fe": "6 F (2 at 1.89, 2 at 1.95 and 2 at 1.99 Å) [FeF₆ octahedron]", "F1": "2 Fe at 1.99 Å (180° apart)", "F2": "1 Fe at 1.95 Å and 2 Sr at 2.45 Å", "F3": "1 Fe at 1.89 Å and 1 Sr at 2.37 Å"}, "shortest_distances_of_other_pairs_Å": {"Sr–Fe": 3.93, "Sr–Sr": 3.98, "Fe–Fe": 3.98}, "lowest_mixture_of_other_formulas": [{"formula": "Sr2FeF7", "space_group": "P2_1/c", "share_of_atoms": 0.714, "formation_energy_eV_per_atom": -3.611, "structure_is_by_analogy": true}, {"formula": "FeF3", "space_group": "R-3c", "share_of_atoms": 0.286, "formation_energy_eV_per_atom": -2.638, "structure_is_from": "the Materials Project"}], "energy_above_that_mixture_meV_per_atom": 29}, "measured": ["Measured on SrFeF5 (P21/c): volume 13.46 Å³/atom (diffraction)."], "structure": {"cell": {"a": 3.977, "b": 6.771, "c": 8.512}, "sites": [["Sr", "2a", 0, 0, 0], ["Fe", "2c", 0.5, 0.5, 0], ["F", "2d", 0.5, 0, 0.5], ["F", "4h", 0, 0.2882, 0.5], ["F", "4i", 0, 0, 0.2782]], "relaxed_in": "r²SCAN+U (U = 2.5 eV on Fe)", "before_relaxation": {"source": "a calculated one from the Open Quantum Materials Database", "space_group": "P-1", "cell": {"a": 3.946, "b": 4.657, "c": 5.628, "alpha": 112.57, "beta": 90.23, "gamma": 114.2}, "sites": [["Sr", "1a", 0, 0, 0], ["Fe", "1f", 0.5, 0, 0.5], ["F", "1b", 0, 0, 0.5], ["F", "2i", 0.3147, 0.6326, 0.1599], ["F", "2i", 0.3648, 0.7257, 0.6979]]}}, "notes_on_the_results": {"notes": ["DFT reaches this structure both by itself and after a learned potential has taken the relaxation's first steps. No distortion of lower symmetry was looked for, except any that an order of spins or orbitals brings, so the crystal may be unstable against one.", "The crystal's relaxation began in space group P-1 with 7 atoms in the primitive cell, and ended within 0.03 Å of the higher symmetry of space group Immm.", "Through its 6 F, Sr shares edges with 2 Sr, and corners with 6 Fe. Through its 6 F, Fe shares corners with 6 Sr and 2 Fe (Fe–F–Fe 180°).", "The crystal lies 45 meV per atom above another structure of this formula, a measured one (COD 1525539) in space group P2_1/c. That structure has a formation energy of −3.349 eV per atom and 13.4 Å³ per atom, and is listed with 56 atoms in its primitive cell. On its own mesh of k-points, that structure's gap is 4.0 eV in r²SCAN+U (a full calculation may find another magnetic order, and a gap that differs by about 1 eV).", "Occupations of the d shells' natural orbitals, out of 1 for each spin, with U = 2.5 eV on Fe: Fe, majority 0.99 × 5 and minority 0.22, 0.18, 0.09 × 2, 0.06."]}, "run_times": {"relaxation_and_ground_state": ["The learned potential PET-OMat, first guess at the structure, which DFT may not use (7 atoms): 13 s on 4 vCPUs (Intel Xeon).", "r²SCAN+U single point, 8 runs (spin-polarised): from 9 s (7 atoms, 128 k-points, light settings) to 29 s (7 atoms, 96 k-points) on 4 vCPUs (Intel Xeon), summing to 1.9 min.", "r²SCAN+U single point, 6 runs (spin-polarised, light settings): from 6 s (14 atoms, 64 k-points) to 12 s (14 atoms, 168 k-points) on 16 vCPUs, summing to 58 s.", "r²SCAN+U relaxation, 7 runs (spin-polarised): from 5 s (7 atoms, 60 k-points, 2 steps) to 27 s (14 atoms, 225 k-points, 2 steps) on 16 vCPUs (Intel Xeon), summing to 1.7 min.", "r²SCAN+U single point (7 atoms, 96 k-points, light settings): 11 s on 4 vCPUs (Intel Xeon).", "r²SCAN+U single point with band energies, 3 runs (14 atoms, 225 k-points, spin-polarised): from 32 s (bands at 181 k-points) to 52 s (bands at 45 k-points) on 16 vCPUs (Intel Xeon), summing to 1.9 min.", "Together these used 84 vCPU-minutes."]}}